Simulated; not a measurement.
{"formula": "Cs2Er2NpSe6", "space_group": "C2/m", "property": "band gap", "method": {"name": "HSE06, without phonons or spin–orbit coupling", "program": "our DFT code", "known_error": "We have no test on such magnets, and in our tests on four magnetic dioxides of actinides HSE06 missed the measured gap by 0.3 eV on average."}, "notes": ["Whether the gap is direct is judged in the zone of the magnetic cell, which is twice as large as the crystal's primitive cell and folds its bands.", "Real 4f levels can lie within the gap, and absorb light below it.", "HSE06 with spin–orbit coupling isn't set up here for magnets.", "Spin–orbit coupling, which is left out, splits a partly filled f shell, and may change this gap markedly.", "The remaining notes are on the crystal's structure and ground state.", "Er is calculated as trivalent, with its 4f electrons held in the core, so their moment and levels are left out. Its PAW file is pslibrary's, regenerated with an added f projector that was set by agreement with VASP.", "A partly filled 5f shell has several states in r²SCAN, and a calculation can end in one that is up to 0.1 eV per atom above the lowest, with another gap and another ranking of the magnetic orders.", "The ground state's moments on neptunium are the spins alone, without the orbital moments that spin–orbit coupling brings. The real moments on neptunium, and their order, may be quite different, or they may vanish.", "r²SCAN puts the filled 5f levels of neptunium too high and the empty ones too low, so the real gap may be much wider than r²SCAN's.", "r²SCAN+rVV10 can choose the wrong magnetic order, or give one to a crystal that really has none."], "values": {"band_gap_eV": 2.43, "gap_type": "indirect", "least_direct_gap_eV": 2.55, "band_gap_with_spin_orbit_eV": null}, "structure": {"cell": {"a": 7.123, "b": 12.354, "c": 8.814, "beta": 105.87}, "sites": [["Cs", "4g", 0, 0.1678, 0], ["Er", "4h", 0, 0.3332, 0.5], ["Np", "2c", 0, 0, 0.5], ["Se", "4i", 0.2714, 0, 0.3172], ["Se", "8j", 0.2283, 0.1658, 0.683]], "relaxed_in": "r²SCAN+rVV10", "starting_structure": "a calculated one from the Alexandria database"}, "ground_state": {"method": "r²SCAN+rVV10", "program": "our DFT code", "energy_above_hull_meV_per_atom": 0, "band_gap_eV": 1.46, "magnetic_order_without_4f_moments": "antiferromagnetic"}, "notes_on_the_results": {"notes": ["The remaining notes are on the crystal's structure and ground state.", "The spins lie 7.1 Å or more apart and hardly couple, so they would be paramagnetic at all but the lowest temperatures."]}, "run_times": {"this_property": ["Our DFT code, HSE06 single point with band energies, 2 runs (22 atoms, 12 k-points, bands at 6 k-points, spin-polarised): 9.8 to 12 min each on 32 vCPUs (AMD EPYC).", "Our DFT code, PBEsol+U single point, 2 runs (22 atoms, 4 k-points, spin-polarised): 17 to 32 s each on 4 vCPUs (AMD EPYC).", "Our DFT code, PBEsol+U single point (22 atoms, 4 k-points, spin-polarised): 87 s on 16 vCPUs (Intel Xeon).", "Our DFT code, PBEsol+U search for the lowest filling of the orbitals (22 atoms, 4 k-points, spin-polarised, light settings): 2.0 min on 4 vCPUs (AMD EPYC).", "Together these used 12 vCPU-hours."]}}